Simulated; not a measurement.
{"formula": "Ag8Al", "space_group": "I4/mmm", "property": "relaxed structure and formation energy", "method": {"name": "r²SCAN", "program": "dft", "known_error": "On alloys and other crystals with few anions or none in our tests, it missed measured formation enthalpies by 0.05 eV per atom and volumes by 1.5% on average. Its competing phases and elements may have used any of our builds. Put on one zero, their energies agreed within 0.13 meV per atom in nine of ten, but about one magnetic run in fifty ended in another state."}, "notes": ["The hull is built from a list of measured and predicted phases of these elements, in the same method. Most of those were relaxed by a learned potential and then loosely by DFT, which in a few left the potential's cell as it was.", "In our tests the cohesive energies of 22 transition metals missed by 0.4 eV per atom on average, and a compound carries its elements' errors in proportion.", "The states at the Fermi level are averaged over about 0.1 eV.", "A label such as Ag1 counts that element's sites, in the structure's order.", "The formation energy is relative to fcc Ag and fcc Al.", "Our list of phases has no other structure of this formula, so none was compared."], "caution": "Some of these results are doubtful; see the notes after them.", "structure": {"cell": {"a": 8.638, "c": 4.106}, "sites": [["Ag", "8h", 0.3361, 0.3361, 0], ["Ag", "8i", 0.3307, 0, 0], ["Al", "2a", 0, 0, 0]], "relaxed_in": "r²SCAN", "before_relaxation": {"source": "a calculated one from the Alexandria database", "space_group": "I4/mmm", "cell": {"a": 9.659, "c": 3.413}, "sites": [["Ag", "8h", 0.3392, 0.3392, 0], ["Ag", "8i", 0.3339, 0, 0], ["Al", "2a", 0, 0, 0]]}}, "values": {"formation_energy_eV_per_atom": -0.01, "energy_above_hull_meV_per_atom": 24, "cohesive_energy_eV_per_atom": 2.96, "band_gap_eV": 0.0, "states_at_fermi_level_per_eV_per_atom": 0.27, "unenhanced_sommerfeld_coefficient_mJ_per_K2_per_mol_of_atoms": 0.64, "density_g_per_cm3": 9.65, "volume_Å3_per_atom": 17.02, "magnetic_order": "none", "dimensions_of_bonding": 3, "is_polar": false, "nearest_neighbours_Å": {"Ag–Ag": 2.83, "Ag–Al": 2.86}, "neighbours": {"Ag1": "10 Ag at 2.83 to 2.94 Å and 2 Al at 2.87 Å [cuboctahedron]", "Ag2": "1 Al at 2.86 Å and 11 Ag at 2.88 to 2.92 Å [cuboctahedron]", "Al": "12 Ag (4 at 2.86 and 8 at 2.87 Å) [cuboctahedron]"}, "lowest_mixture_of_other_formulas": [{"formula": "Ag4Al", "space_group": "P2_13", "share_of_atoms": 0.556, "formation_energy_eV_per_atom": -0.062, "structure_is_by_analogy": true}, {"formula": "Ag", "share_of_atoms": 0.444}], "energy_above_that_mixture_meV_per_atom": 24}, "notes_on_the_results": {"notes": ["DFT reaches this structure both by itself and after a learned potential has taken the relaxation's first steps. No distortion of lower symmetry was looked for, except any that an order of spins or orbitals brings, so the crystal may be unstable against one.", "The crystal's relaxation moved far from the starting structure.", "The relaxed crystal is itself among the listed phases, one from Alexandria.", "No lower state came from starting with parallel spins."]}, "run_times": {"relaxation_and_ground_state": ["The learned potential PET-MAD, first guess at the structure, which DFT may not use (9 atoms): 9 s on 4 vCPUs (AMD EPYC).", "r²SCAN single point, 6 runs (9 atoms): from 10 s (192 k-points, light settings) to 26 s (648 k-points) on 4 vCPUs (Intel Xeon), summing to 96 s.", "r²SCAN relaxation, 4 runs (9 atoms): from 7 s (320 k-points, 5 steps) to 20 s (320 k-points, 6 steps) on 16 vCPUs (Intel Xeon), summing to 57 s.", "r²SCAN relaxation (9 atoms, 96 k-points, 6 steps): 17 s on 4 vCPUs (Intel Xeon).", "r²SCAN single point with band energies (9 atoms, 320 k-points, bands at 150 k-points): 11 s on 16 vCPUs (Intel Xeon).", "Together these used 26 vCPU-minutes."]}}